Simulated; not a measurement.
{"formula": "MoSi2", "space_group": "I4/mmm", "property": "shifts of the vibrations at Γ with pressure", "method": {"name": "harmonic modes at Γ, from force constants by perturbation theory in r²SCAN, in cells with 2% less and more volume, with the shape and atoms relaxed", "program": "The DFT code, with our own scripts for the modes and their slopes", "known_error": "In our only test on a metal, Sb, the slope was nearly twice the measured one, while in 14 insulators without moments, half of 62 measured slopes, all under 10 cm⁻¹ per GPa, were met within 0.4."}, "notes": ["A Grüneisen parameter is −d ln ν/d ln V, and a slope is that times the frequency over the bulk modulus, both at zero pressure and 0 K.", "In our tests, two codes' Grüneisen parameters differed by up to 0.15 for lines above 170 cm⁻¹, and mostly by up to 0.4 for those from 90 to 150, and none under 90 was compared.", "The k-points can move a metal's low modes far: in our tests a denser mesh raised one by half in one metal, and made a large imaginary one real in another."], "caution": "Some of these results are doubtful; see the notes after them.", "structure": {"cell": {"a": 3.202, "c": 7.819}, "sites": [["Mo", "2a", 0, 0, 0], ["Si", "4e", 0, 0, 0.3353]], "relaxed_in": "r²SCAN", "starting_structure": "a measured one from the Crystallography Open Database"}, "values": {"highest_mode_slope_cm-1_per_GPa": 2.7, "highest_mode_gruneisen_parameter": 1.33, "least_gruneisen_parameter_of_modes_from_50_cm-1": 1.33, "modes": [{"frequency_cm-1": 279, "symmetry": "Eu", "allowed_in": "infrared", "gruneisen_parameter": 2.08, "slope_cm-1_per_GPa": 2.7, "kinetic_energy_and_motion": "Si 63%, Mo 37%"}, {"frequency_cm-1": 324, "symmetry": "A2u", "allowed_in": "infrared", "gruneisen_parameter": 2.02, "slope_cm-1_per_GPa": 3.0, "kinetic_energy_and_motion": "Si 63%, Mo 37%; stretches Mo–Si"}, {"frequency_cm-1": 332, "symmetry": "Eg", "allowed_in": "Raman", "gruneisen_parameter": 2.03, "slope_cm-1_per_GPa": 3.1, "kinetic_energy_and_motion": "Si 100%"}, {"frequency_cm-1": 442, "symmetry": "A1g", "allowed_in": "Raman", "gruneisen_parameter": 1.33, "slope_cm-1_per_GPa": 2.7, "kinetic_energy_and_motion": "Si 100%"}], "bulk_modulus_GPa": 218, "percent_change_of_axes_for_1_percent_of_volume": {"a": 0.36, "c": 0.28}}, "measured": ["Measured: bulk modulus 188.7 GPa (tetragonal, 298 K, sample density 5.966 g/cm3, about 95% dense).", "Measured: bulk modulus 210 GPa.", "Measured: bulk modulus 188.7 GPa (tetragonal, 298 K, about 95% dense, 5.966 g/cc)."], "ground_state": {"method": "r²SCAN", "program": "dft", "energy_above_hull_meV_per_atom": 0, "magnetic_order": "none"}, "notes_on_the_results": {"notes": ["If it's really a metal, free electrons largely hide the infrared lines.", "A separate calculation of its harmonic spectrum, by frozen waves, found no imaginary mode at its own wavevectors."]}, "run_times": {"this_property": ["r²SCAN relaxation in a fixed cell, 5 runs (3 atoms, 5,400 k-points): from 4 s (1 step) to 8 s (2 steps) on 16 vCPUs, summing to 29 s.", "r²SCAN DFPT Γ-point phonons with their ground state, 3 runs (3 atoms, 4,800 k-points): 35 to 39 s each on 16 vCPUs (AMD EPYC), summing to 1.9 min.", "Together these used 37 vCPU-minutes."]}}